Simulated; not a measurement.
{"formula": "Ba3IrO6", "space_group": "P4/mnc", "property": "refractive index and optical absorption", "method": {"name": "r²SCAN by independent particles, moved to HSE06's gap, without excitons, local fields, phonons or spin–orbit coupling", "program": "dft", "known_error": "We have no test on magnets, and in our tests on 54 other crystals with direct gaps over 1.2 eV, it missed the refractive index measured below the gap by 3% on average."}, "notes": ["Spin–orbit coupling, which is left out, may change the gap and this spectrum.", "The onsets share the error of HSE06's gap. In our one test on a magnet of a 4d or 5d metal HSE06's gap was about 2 eV wider than the measured one, and in 44 magnetic insulators of 3d metals it missed by 0.7 eV on average.", "The remaining notes are on the crystal's structure and ground state.", "The magnetic orders were compared without spin–orbit coupling, which is strong on Ir, and can change which is lowest.", "r²SCAN can choose the wrong magnetic order, or give one to a crystal that really has none."], "caution": "Some of these results are doubtful; see the notes after them.", "structure": {"cell": {"a": 6.134, "c": 8.931}, "sites": [["Ba", "2a", 0, 0, 0], ["Ba", "4d", 0, 0.5, 0.25], ["Ir", "2b", 0, 0, 0.5], ["O", "4e", 0, 0, 0.2821], ["O", "8h", 0.2229, 0.3521, 0]], "relaxed_in": "r²SCAN", "starting_structure": "a calculated one from the Alexandria database"}, "values": {"refractive_index_at_long_wavelengths": 2.27, "electronic_permittivity": 5.17, "refractive_index_at_589_nm": 2.57, "refractive_index_at_589_nm_by_polarisation": {"across c": 2.61, "along c": 2.5}, "birefringence_at_long_wavelengths": 0.051, "birefringence_at_589_nm": 0.171, "abbe_number": null, "onset_of_direct_absorption_at_1_per_μm_eV": 2.28, "onset_above_band_gap_eV": 0.42, "onset_of_direct_absorption_at_10_per_μm_eV": 2.5, "direct_absorption_at_589_nm_per_μm": 0.29, "efficiency_of_an_ideal_solar_cell_0.5_μm_thick_by_direct_absorption_percent": 14.7}, "ground_state": {"method": "r²SCAN", "program": "dft", "energy_above_hull_meV_per_atom": 17, "magnetic_order": "antiferromagnetic"}, "notes_on_the_results": {"notes": ["Every transition is moved up by 1.17 eV, which makes the least direct gap 1.96 eV, as in HSE06. The band gap in HSE06 is 1.86 eV, and without phonons nothing is absorbed between the two.", "The transition across r²SCAN's least direct gap is forbidden or nearly so: its Kane energy 2|p|²/m is under 0.01 eV. The first transition at that point whose mean Kane energy is 1 eV or more lies 1.70 eV higher.", "Direct absorption that is under 1 per μm, but can still matter in a thick piece, begins at the least direct gap of 1.96 eV.", "The polarisations' onsets lie close together: their spread, from where one reaches 1 per μm to where all do, is 0.02 eV.", "Up to 9 eV, the mean ε₂, smoothed, has peaks of 4.9 at 2.6 eV, 7.4 at 3.8 eV, 0.92 at 5.1 eV and 5.4 at 7.0 eV.", "Light of 589 nm lies above the direct gap, so the index there is the real part of a complex one, which we haven't tested and which can change fast with the wavelength. The mean index rises by 1.0208 from 656 to 486 nm, for an Abbe number of 1.5, which doesn't count, since the crystal absorbs at or near those wavelengths.", "Sunlight (AM1.5G) offers 17.9 mA/cm² above the band gap of 1.86 eV, of which a film 500 nm thick on a mirror, with no reflection at its front, absorbs 10.3 by direct transitions. With only the radiative loss of a perfect absorber with that gap, a film's efficiency would be 14.7%. That is as uncertain as the absorption near the edge.", "The shift exceeds the gap that it corrects, so the strength of the absorption near the edge is uncertain. Where that absorption is strong, the index is uncertain too, even at long wavelengths. In a magnet one shift for all transitions is crude, and those within an ion's own shell, which colour many such crystals, are missing. If p, d or f levels of Ir form a band edge, spin–orbit coupling mixes them, which can brighten a weak or forbidden transition, though not one that parity forbids.", "The order of its spins splits polarisations that the given structure makes alike, so the spread of the onsets is unsure, and the birefringence may owe something to that order.", "The remaining notes are on the crystal's structure and ground state.", "The crystal lies 17 meV per atom above another structure of this formula, one from OQMD in space group C2/m.", "Without a U, the gap in r²SCAN of a compound with moments on an open d shell can be several times too narrow."]}, "run_times": {"this_property": ["HSE06 single point with band energies (40 atoms, 3×3×3 k-mesh, bands at 3 k-points, spin-polarised): 84 s on 32 vCPUs (AMD EPYC).", "r²SCAN single point with independent-particle optics, 2 runs (40 atoms, 54 k-points, spin-polarised): 43 s (1 k-point for the optics, 133 empty bands) and 54 min (215 empty bands) on 16 vCPUs (AMD EPYC).", "Together these used 15 vCPU-hours."]}}